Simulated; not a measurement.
{"formula": "Tl3BiCl6", "space_group": "P4_2/m", "property": "Seebeck coefficient against doping and temperature", "of": {"carriers": "electrons"}, "method": {"name": "Boltzmann equation at a constant relaxation time, on HSE06's bands with spin–orbit coupling, as our own script fitted them to its levels and r²SCAN's", "program": "The DFT code and BoltzTraP2 26.3.1", "known_error": "In our only tests with gaps over 1 eV in r²SCAN, on three oxides and TiCoSb, whose gaps reach 2.2 eV, it fell short of all 14 measured coefficients, typically by a third. Our checks add no k-points between the lines that a note describes, so a value can occasionally be off by several times what they show, above all where many bands cross near an edge, as in a supercell."}, "notes": ["Each mass is that of one parabolic band with as many electrons and the same conductivity or Seebeck coefficient.", "The values without an axis are for grains of all orientations side by side.", "While one sign of carrier conducts, the coefficient depends on how the relaxation time changes with energy, and not on its length. The second set of values has scattering in proportion to the density of states, which in doped crystals missed measurements by more, nearly always falling short, and sometimes had the wrong sign.", "The highest power factor is sought among the dopings of 10¹⁷ to 10²¹ per cm³ that give the coefficient the carriers' own sign, and leave the Fermi level within 0.5 eV of the gap.", "Doping only moves the Fermi level in the static crystal's bands, which is crude at 10²¹ per cm³. Phonon drag and polarons are left out, and whether the crystal can be so doped or so heated isn't calculated.", "The remaining notes are on the crystal's structure and ground state.", "Without spin–orbit coupling, the gap in r²SCAN+rVV10 of a compound of Pb, Bi or Po can be far wider than the real one, as it is in PbTe and Bi₂Te₃.", "With spin–orbit coupling a gap in r²SCAN+rVV10 is usually too narrow, so it needn't be nearer the real one than the gap without."], "structure": {"cell": {"a": 8.875, "c": 7.368}, "sites": [["Tl", "2a", 0, 0, 0], ["Tl", "4j", 0.4166, 0.2327, 0], ["Bi", "2c", 0, 0.5, 0], ["Cl", "4j", 0.2982, 0.5659, 0], ["Cl", "8k", 0.0676, 0.294, 0.2573]], "relaxed_in": "r²SCAN+rVV10", "starting_structure": "a calculated one from the Materials Project"}, "values": {"net_doping_per_cm3": [1e+18, 1e+19, 1e+20, 1e+21], "seebeck_coefficient_microvolt_per_K": {"300 K": [-445, -256, -120, -17], "600 K": [-565, -369, -188, -41], "900 K": [-621, -424, -232, -65]}, "seebeck_coefficient_with_scattering_by_density_of_states_microvolt_per_K": {"300 K": [-369, -178, -39, 20], "600 K": [-476, -281, -111, 10], "900 K": [-543, -346, -161, -8]}, "seebeck_coefficient_by_axis_microvolt_per_K": {"a": {"300 K": [-436, -247, -113, -15], "600 K": [-555, -359, -180, -47], "900 K": [-615, -418, -228, -77]}, "c": {"300 K": [-452, -263, -126, -18], "600 K": [-573, -377, -195, -38], "900 K": [-626, -428, -235, -58]}}, "conductivity_over_relaxation_time_1e18_per_ohm_m_s": {"300 K": [0.044, 0.43, 3.6, 19], "600 K": [0.035, 0.34, 3.1, 18], "900 K": [0.028, 0.27, 2.6, 16]}, "conductivity_over_relaxation_time_by_axis_1e18_per_ohm_m_s": {"a": {"300 K": [0.031, 0.3, 2.3, 10], "600 K": [0.022, 0.22, 1.9, 9.9], "900 K": [0.017, 0.17, 1.6, 9.3]}, "c": {"300 K": [0.071, 0.69, 6.2, 37], "600 K": [0.059, 0.59, 5.5, 33], "900 K": [0.049, 0.48, 4.6, 29]}}, "fermi_level_above_the_conduction_band_bottom_eV": {"300 K": [-0.06, 0.0, 0.09, 0.32], "600 K": [-0.2, -0.08, 0.06, 0.3], "900 K": [-0.37, -0.19, 0.0, 0.28]}, "conductivity_mass_in_electron_masses": {"300 K": [0.64, 0.66, 0.78, 1.5], "600 K": [0.81, 0.82, 0.9, 1.6], "900 K": [1.0, 1.0, 1.1, 1.8]}, "seebeck_mass_in_electron_masses": {"300 K": [0.68, 0.71, 0.97, 0.56], "600 K": [0.87, 0.88, 0.94, 0.69], "900 K": [0.9, 0.9, 0.91, 0.74]}, "highest_power_factor_over_relaxation_time_1e10_W_per_m_K2_s": {"300 K": 5.4, "600 K": 11, "900 K": 15}, "doping_at_that_power_factor_per_cm3": {"300 K": 1e+20, "600 K": 2e+20, "900 K": 2e+20}, "seebeck_coefficient_at_that_power_factor_microvolt_per_K": {"300 K": -107, "600 K": -159, "900 K": -175}, "gap_of_these_bands_eV": 2.86}, "ground_state": {"method": "r²SCAN+rVV10", "program": "dft", "energy_above_hull_meV_per_atom": 11, "magnetic_order": "none"}, "notes_on_the_results": {"notes": ["The bands are r²SCAN's, corrected by a fit to HSE06's own levels at 35 k-points. Near the edges the fit misses a point that is left out of it by about 2 meV, on average.", "The bands have a gap of 2.86 eV, against a gap of 2.46 eV in r²SCAN with spin–orbit coupling.", "Within 0.3 eV of their bottom, the conduction bands have minima at Γ (one valley).", "The sums count the calculated bands' states within 1.2 eV of the band edges, with BoltzTraP2's limit on the Fermi function's argument (fd._FD_XMAX) set to 60. For the second set, our script finds the mean squared velocity at each energy in bins of 0.005 meV, on up to eight randomly shifted k-meshes.", "BoltzTraP2 interpolated the bands from 370 k-points that symmetry leaves distinct, and misses further points near the edges by about 1 meV. The crystal's lattice planes lie up to 8.9 Å apart, so each k-point near a band edge was put on a line of 12 across the zone, at right angles to those planes. As a check, the sums were repeated with lines of half as many, with other random shifts. That changes the given tables of Seebeck coefficients and conductivities by 1% or less, with a coefficient's size taken as at least 86 μV/K and at most 500."]}, "run_times": {"this_property": ["r²SCAN single point, 2 runs (20 atoms): 13 s (3×3×3 k-mesh) and 20 s (72 k-points) on 4 vCPUs (AMD EPYC).", "r²SCAN single point with band energies (20 atoms, 3×3×3 k-mesh, bands at 31 k-points): 6 s on 16 vCPUs (AMD EPYC).", "r²SCAN single point with band energies (20 atoms, 3×3×3 k-mesh, bands at 9 k-points): 15 s on 4 vCPUs (AMD EPYC).", "r²SCAN+SOC single point with band energies, 6 runs (20 atoms, 3×3×3 k-mesh): from 13 s (bands at 5 k-points) to 4.6 min (bands at 60 k-points) on 16 vCPUs (Intel Xeon), summing to 7.8 min.", "Gaussian-process model of a hybrid's correction to the bands, 3 runs: 1 to 2 s each on 4 vCPUs (AMD EPYC), summing to 5 s.", "HSE06+SOC single point with band energies, 4 runs (20 atoms, 8 k-points, light settings): from 2.0 min (bands at 6 k-points) to 2.6 min (bands at 9 k-points) on 32 vCPUs (Intel Xeon), summing to 9.2 min.", "r²SCAN+SOC single point with band energies, 3 runs (20 atoms, 3×3×3 k-mesh): from 62 s to 5.0 min (both of those: bands at 76 k-points) on 16 vCPUs (Intel Xeon), summing to 9.3 min.", "BoltzTraP2, band interpolation and Boltzmann transport, 2 runs (20 atoms, 11 bands): 6 s (277 irreducible k-points) and 7 s (370 irreducible k-points) on 4 vCPUs (AMD EPYC).", "BoltzTraP2, band interpolation and search for valleys (20 atoms, 11 bands, 149 irreducible k-points): 2 s on 4 vCPUs (AMD EPYC).", "Together these used 9.6 vCPU-hours."]}}